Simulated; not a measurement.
{"formula": "Mo", "space_group": "Im-3m", "property": "relaxed structure and formation energy", "method": {"name": "r²SCAN", "program": "dft", "known_error": "On elements in our tests, it missed measured volumes by 1.5% on average."}, "notes": ["A learned potential took the relaxation's first steps, and DFT finished it. No distortion of lower symmetry was looked for, except any that an order of spins or orbitals brings, so the crystal may be unstable against one.", "The hull is built from a list of measured and predicted phases of these elements, in the same method. Most of those were relaxed by a learned potential and then loosely by DFT, which in a few left the potential's cell as it was.", "In our tests the cohesive energies of 22 transition metals missed by 0.4 eV per atom on average, and a compound carries its elements' errors in proportion.", "The states at the Fermi level are averaged over about 0.1 eV.", "The formation energy is relative to bcc Mo."], "values": {"formation_energy_eV_per_atom": 0.0, "energy_above_hull_meV_per_atom": 0, "cohesive_energy_eV_per_atom": 5.63, "band_gap_eV": 0.0, "states_at_fermi_level_per_eV_per_atom": 0.55, "unenhanced_sommerfeld_coefficient_mJ_per_K2_per_mol_of_atoms": 1.3, "density_g_per_cm3": 10.19, "volume_Å3_per_atom": 15.64, "magnetic_order": "none", "dimensions_of_bonding": 3, "is_polar": false, "nearest_neighbours_Å": {"Mo–Mo": 2.73}, "neighbours": {"Mo": "14 Mo (8 at 2.73 and 6 at 3.15 Å)"}}, "measured": ["Measured at an unlisted temperature: a = 3.146 Å (Bernuy-Lopez et al., Chemistry of Materials, 2007; COD 4001313). The relaxed volume is 0.5% larger.", "The measured cohesive energy is 6.84 eV per atom, with the zero-point energy taken out (quoted by Jana and Śmiga, arXiv:2611.38481, 2026).", "The measured positron lifetime in the perfect crystal is 110 ps (quoted by Zhang et al., arXiv:1505.00340, 2015).", "The measured positron lifetime in a vacancy of Mo is about 190 ps, at 293 K, by positron annihilation, on an electron-irradiated sample (Eldrup et al., Journal of Physics F: Metal Physics, 1979).", "The measured bulk modulus is 259 GPa, at room temperature, from ultrasonic speeds of sound, on a polycrystal (Li et al., Annual Report for DoE/NNSA Grant DEFG5206NA2621, 2008).", "The measured isotropic shear modulus is 126.9 GPa, at room temperature, from ultrasonic speeds of sound, on a polycrystal (Li et al., Annual Report for DoE/NNSA Grant DEFG5206NA2621, 2008).", "The measured isotropic Young's modulus is 332 GPa, at room temperature, by nanoindentation, on grains of a polycrystal (Winkens et al., Communications Materials, 2023).", "The measured hardness is 1.8 GPa, a Vickers hardness, under 98 N, at room temperature, by indentation, on a coarse-grained polycrystal (Winkens, thesis, 2024).", "The measured Debye temperature is 474 K, from the elastic constants, on a single crystal (Featherston and Neighbours, Physical Review, 1963).", "The measured heat capacity is 24.1 J/(K·mol of atoms), at 298 K (quoted by the CRC Handbook of Chemistry and Physics, 2000).", "The measured standard entropy is 28.7 J/(K·mol of atoms), at 298 K (quoted by the CRC Handbook of Chemistry and Physics, 2000).", "The measured Grüneisen parameter is 1.45, from expansion, compressibility and heat capacity (assessed by Murali et al., arXiv:1504.03537, 2015).", "The measured resistivity is 5.31 μΩ cm, at 295 K, by a four-point probe, on an epitaxial film 400 nm thick (Jog et al., Nanomaterials, 2023).", "The measured plasma energy is 7.46 eV, by Drude fit to optical constants (assessed by Ordal et al., Applied Optics, 1985).", "The measured electron–phonon coupling is 0.41, by McMillan's formula (quoted by Shang et al., arXiv:1901.08633, 2019).", "The measured superconducting critical temperature is 0.92 K (quoted by Shang and Liu, arXiv:2601.13292, 2026).", "The measured work function is 4.6 ± 0.15 eV, at room temperature, by photoelectric yield, on a polycrystalline film (Eastman, Physical Review B, 1970).", "The measured work function is 4.45 eV, on the (100) face, on a single crystal (quoted by Tran et al., arXiv:1902.07811, 2019).", "The measured work function is 4.95 eV, on the (110) face, on a single crystal (quoted by Tran et al., arXiv:1902.07811, 2019).", "The measured work function is 4.52 eV, on the (111) face, on a single crystal (quoted by Tran et al., arXiv:1902.07811, 2019).", "The measured work function is 4.36 eV, on the (211) face, on a single crystal (quoted by Tran et al., arXiv:1902.07811, 2019).", "The measured formation enthalpy of a vacancy is 3 eV, by positron annihilation (quoted from Kraftmakher's compilation).", "The measured mean surface energy is 3 J/m² (quoted by Gitzhofer et al., Materials, 2021).", "The measured elastic constants are C₁₁ = 462 GPa, C₁₂ = 158 GPa and C₄₄ = 109 GPa, at room temperature, on a single crystal (quoted by Yousefpour and Bhattacharya, arXiv:2612.09144, 2026).", "Zero-point motion, which a calculated cohesive energy leaves out, lowers the real one.", "Measured: Sommerfeld coefficient 1.83 mJ/(K²·mol of atoms) (natural isotopic composition).", "Measured: Sommerfeld coefficient 1.83 mJ/(K²·mol of atoms).", "Measured: Sommerfeld coefficient 1.75 mJ/(K²·mol of atoms) (enriched isotope Mo-92, ac calorimetry).", "Measured: band gap 0 eV (a metal, no gap).", "Measured: cohesive energy 157.3 kcal/mol (A2, heat of sublimation at 298 K).", "Measured: cohesive energy 658 kJ/mol (atomisation enthalpy).", "Measured: cohesive energy 157.3 kcal/mol (bcc, enthalpy of atomization).", "Measured: density 10220 kg/m³ (>99% pure).", "Measured: density 10.2 g/cm³ (cubic).", "Measured: density 10.1 g/cm³ (298 K, rounded value).", "Measured: volume 15.59 Å³/atom (diffraction).", "Measured: volume 15.57 Å³/atom (diffraction).", "Measured: volume 15.58 Å³/atom (diffraction)."], "structure": {"cell": {"a": 3.151}, "sites": [["Mo", "2a", 0, 0, 0]], "relaxed_in": "r²SCAN", "before_relaxation": {"source": "a measured one from the Crystallography Open Database", "space_group": "Im-3m", "cell": {"a": 3.146}, "sites": [["Mo", "2a", 0, 0, 0]]}}, "notes_on_the_results": {"notes": ["Learned potentials relaxed some other structures of this formula and put them higher, and DFT didn't calculate them. The nearest are in space groups P2/c and Fm-3m, and are estimated to lie about 480 and 485 meV per atom higher.", "The relaxed crystal is itself among the listed phases, one from the Materials Project, and the Materials Project or the COD lists a sample in its space group.", "No lower state came from starting with parallel spins."]}, "run_times": {"relaxation_and_ground_state": ["r²SCAN single point, 3 runs (1 atom): from 1 s (15×15×15 k-mesh, light settings) to 4 s (15×15×15 k-mesh, spin-polarised, light settings) on 4 vCPUs (Intel Xeon), summing to 7 s.", "r²SCAN relaxation, 2 runs (1 atom): 9 s (18×18×18 k-mesh, 5 steps) and 11 s (24×24×24 k-mesh, 4 steps) on 4 vCPUs (Intel Xeon).", "r²SCAN single point with band energies (1 atom, 14×14×14 k-mesh, bands at 413 k-points): 2 s on 4 vCPUs (Intel Xeon).", "Together these used 1.9 vCPU-minutes."]}}